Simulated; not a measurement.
{"fragment": "CH3O", "formula": "CH3O", "covered_by": "acac*, 3 in the cell, or 1.9 a nm²", "abbreviations": {"acac": "acetylacetonate, C5H7O2"}, "face": "Rh(111)", "about": "Part of a network of reactions for the thermal atomic layer deposition of Rh on itself. The slab was cut from the crystal at rev-vdW-DF2's lattice (a = 3.811 Å), and is 6.6 Å thick, with its lowest 50% of atoms held. In rev-vdW-DF2's tests of this slab with Cl, CO and an adatom, a finer k-mesh than the energies' moved an energy of adsorption by up to 0.01 eV (0.6%), a wider cell (where the site was the same) by 0.04 eV (2.1%), and more held layers by 0.06 eV (3.0%), where the percentages are of those energies' mean size. The clean slab has no moment in rev-vdW-DF2, but r²SCAN+rVV10 has a magnetic state that is 3 meV an atom lower, which isn't used.", "method": "Plane-wave PAW DFT in our DFT code. rev-vdW-DF2 made the structures and vibrations, from starts that learned potentials proposed, and r²SCAN+rVV10, optB88-vdW and RPBE are single points on those structures. optB88-vdW is close kin to rev-vdW-DF2, so their agreement shows little. RPBE has no dispersion, so it binds large fragments too weakly, to the slab and to each other. A star marks what is adsorbed. Energies are electronic, with no zero-point energy unless they say so. PET-MAD ran with D3 dispersion. The slab is Rh100, with its lowest 50 atoms held, in a cell of 1.57 nm² by 25 Å, with a dipole correction. Its k-mesh is 2×2 shifted for structures and 3×3 for energies, which are extrapolated from a Gaussian smearing of 0.2 eV. Each energy had a search for lower electronic states. rev-vdW-DF2's also tested for a magnet, and the other methods have spin only where it found one. In a bond or a structure the slab's atoms are marked (s) and the layer's (l), and z is from the slab's highest atom under the layer alone. Atoms count as bonded within 1.22 times the sum of their covalent radii plus 0.1 Å, and hollows of different stacking aren't told apart. Wavenumbers are with the slab held still, so by the reduced mass the stretch of a bond to one of its atoms is too low, by up to about half where that atom is much the lighter. The layer is held still too, so the stretch of a heavy atom's bond to one of its light atoms can be several times too low. The layer's copies are spectators, and whatever the equation names is added to them. Every structure has that same count, which stay whole on the slab but are arranged anew, and its energy is taken against the layer alone, as its own search arranged it, which needn't be the lowest way. What is added can squeeze the spectators into the rest of a small cell, which can cost more than on a wide face at this coverage. Only a metal atom that is added, bare or in a complex, may bond to spectators, and not if one of its ligands is their like. Any other bond to one counts as another species, and so as another step. Whether such a layer would form, or last at a process's temperature, isn't tested here.", "the_layer_alone_in_rev-vdW-DF2": {"copies_by_their_bonds": {"C to 1 Rh (×3); O to 1 Rh; O to 2 Rh": 3}}, "known_errors": ["Against 9 binding energies of H, O and small molecules on Ru, Rh and Ir, derived from measurements, the mean absolute error was 0.33 eV (29% of the mean size) in rev-vdW-DF2, 0.49 (43%) in r²SCAN+rVV10, 0.33 (29%) in optB88-vdW and 0.29 (25%) in RPBE. In rev-vdW-DF2, all of them were too strong. RPBE's error is mostly that of NH₃ and two alkanes, which it binds too weakly or not at all. In rev-vdW-DF2, 7 differences between them of over 0.2 eV (0.61 on average) were 25% off, and 100% had the right sign. So rev-vdW-DF2 missed our pass mark (0.2 eV and 25%, with differences under 50% off and 85% right in sign). Trends between faces are barely tested. No measured case had a halogen, a precursor or a large ligand, or was on Mo or a compound.", "That check is of clean faces. Among spectators only two values were checked, water's binding among O on Ru and CO's barrier to burning among O on Rh (with 0.44 of a layer, against the measured 0.5), and the mean absolute error was 0.18 eV (20% of the mean size) in rev-vdW-DF2, 0.33 (37%) in r²SCAN+rVV10, 0.18 (21%) in optB88-vdW and 0.27 (30%) in RPBE. These are too few for a pass.", "A lower arrangement may exist. A fragment that is no step's reactant has seldom had such a start.", "Of 161 random states and tops on covered faces, a search twice as long from another seed found one lower by over 0.1 eV for 29 (18%), by 1.12 eV at most, and only a higher one for 25. It found one for 1 of the 2 that had none.", "In 14 random cases with no spin in the narrower cells, VASP's r²SCAN+rVV10 gave the saddles' heights over their two ends within 0.008 eV of this program's on average (1.0% of their mean size), and 0.04 eV at worst."], "search": "The learned potential PET-MAD relaxed 73 starts, and then 32 changes to the lowest. Some were set aside, as a spectator broke up (7 starts); it bonded to a spectator (3 starts); it broke up (1 start). Another learned potential relaxed the lowest again. DFT relaxed 4 of the proposed structures.", "reaction": "CH4(g) + H2O(g) → CH3O* + 1.5 H2(g)", "its_energy_eV": {"covered": {"rev-vdW-DF2": 0.82, "r²SCAN+rVV10": 0.79, "optB88-vdW": 0.69, "RPBE": 1.76, "range": "1.07 eV, 105% of their mean size (0.13 eV without RPBE)", "signs": "agree"}, "clean": {"rev-vdW-DF2": 0.84, "r²SCAN+rVV10": 0.79, "optB88-vdW": 0.76, "RPBE": 1.68}}, "rise_from_the_clean_face_eV": {"rev-vdW-DF2": -0.02, "r²SCAN+rVV10": 0.0, "optB88-vdW": -0.07, "RPBE": 0.08, "range": "0.15 eV, of values near zero (0.07 eV without RPBE)", "signs": "differ, but only by RPBE's"}, "in_rev-vdW-DF2": {"bonded": "O to 3 Rh", "bonded_on_the_clean_face": "O to 3 Rh", "bonds_to_the_slab_Å": {"O5–Rh(s)": [2.15, 2.15, 2.15]}, "own_bonds_Å": {"C1–H2": 1.1, "C1–H3": 1.1, "C1–H4": 1.1, "C1–O5": 1.43}, "bader_charge_e": -0.42, "bader_charges_e": {"C1": 0.48, "H2": 0.03, "H3": 0.03, "H4": 0.03, "O5": -0.99}, "work_function_eV": {"the_layer_alone": 4.37, "with_it": 4.19}, "wavenumbers_cm-1": "91 94 98 284 302 306 984 1119 1121 1400 1423 1424 2918 2997 2998", "to_the_nearest_spectators_Å": ["H3–H(l) 2.54", "H4–H(l) 2.55", "H2–H(l) 2.55"], "structure_Å": "C1 0.00 0.00 2.74; H2 1.02 -0.21 3.10; H3 -0.69 -0.78 3.10; H4 -0.33 0.99 3.10; O5 0.01 0.00 1.31; Rh(s) 0.02 -1.57 -0.15; Rh(s) -1.36 0.77 -0.15; Rh(s) 1.37 0.79 -0.15; H(l) -3.01 -1.65 2.55; H(l) 0.10 3.44 2.55; H(l) 2.94 -1.79 2.55"}, "notes": ["Some of the clean face's values are from a cell of another width."], "run_times": ["a search for a fragment's layers with the learned potential PET-MAD (226 atoms): 5,466 s on 16 vCPUs (AMD EPYC).", "anneals by molecular dynamics, and relaxations with a learned potential, and not DFT (142 atoms): 129 s on one shared H100.", "relaxations with a learned potential, and not DFT, 2 runs (142 to 147 atoms): 2 s each on one shared H100.", "rev-vdW-DF2 relaxation of a slab in our DFT code, 8 runs (142 to 147 atoms): 173 to 679 s each on 16 vCPUs (AMD EPYC, Intel Xeon).", "a run of our DFT code that needed more memory (142 atoms): 953 s on 16 vCPUs (AMD EPYC).", "rev-vdW-DF2 single point on a slab in our DFT code, with a search for lower electronic states (142 atoms): 484 s on 32 vCPUs (AMD EPYC).", "a search for a fragment's poses with the learned potential PET-MAD (105 atoms): 378 s on 16 vCPUs (Intel Xeon).", "a search for a fragment's poses among spectators with the learned potential PET-MAD (147 atoms): 894 s on 16 vCPUs (Intel Xeon).", "rev-vdW-DF2 single point on a slab in our DFT code, with a search for lower electronic states, 3 runs (142 to 147 atoms): 87 to 1,058 s each on 16 vCPUs (AMD EPYC).", "r²SCAN+rVV10 single point on a slab in our DFT code, with a search for lower electronic states, 2 runs (142 to 147 atoms): 516 to 660 s each on 16 vCPUs (AMD EPYC, Intel Xeon).", "optB88-vdW single point on a slab in our DFT code, with a search for lower electronic states, 2 runs (142 to 147 atoms): 153 to 179 s each on 16 vCPUs (AMD EPYC).", "RPBE single point on a slab in our DFT code, with a search for lower electronic states, 2 runs (142 to 147 atoms): 139 to 143 s each on 16 vCPUs (AMD EPYC, Intel Xeon).", "rev-vdW-DF2 force constants of an adsorbate by finite differences in our DFT code (147 atoms): 2,458 s on 16 vCPUs (Intel Xeon)."]}